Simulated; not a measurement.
{"formula": "LiY3Si2O8F2", "space_group": "C2/c", "property": "spin–orbit splittings at the band edges", "method": {"name": "r²SCAN with spin–orbit coupling", "program": "dft", "known_error": "In our tests on 11 semiconductors with no atom heavier than tellurium, r²SCAN's split-off energies were typically 5% under the measured ones (in Carrier and Wei, arXiv:cond-mat/0403409), while its gaps are usually too narrow, and its spin splittings have had only one test against measurement (Sakano et al., arXiv:1205.3005)."}, "notes": ["The bands, and so the gap, were made self-consistent with spin–orbit coupling, with no atom moved.", "The crystal has an inversion, which with time reversal keeps every level twofold, so no band's spins are split.", "Coordinates of k are in the reciprocal axes of the conventional cell.", "The remaining notes are on the crystal's structure and ground state.", "The gap in r²SCAN is typically 20 to 30% too narrow, by our tests."], "structure": {"cell": {"a": 17.666, "b": 4.882, "c": 11.624, "beta": 131.18}, "sites": [["Li", "4c", 0.25, 0.25, 0], ["Y", "4e", 0, 0.7147, 0.25], ["Y", "8f", 0.1237, 0.2978, 0.5917], ["Si", "8f", 0.1405, 0.2736, 0.2948], ["O", "8f", 0.036, 0.4142, 0.1401], ["O", "8f", 0.1324, 0.0579, 0.7876], ["O", "8f", 0.1495, 0.4219, 0.4298], ["O", "8f", 0.2243, 0.3954, 0.2908], ["F", "8f", 0.0748, 0.1086, 0.9792]], "relaxed_in": "r²SCAN", "starting_structure": "a measured one from the Crystallography Open Database"}, "values": {"r²SCAN_gap_without_the_coupling_eV": 6.02, "r²SCAN_gap_with_the_coupling_eV": 6.02, "valence_top_at": "zone-boundary point k = (1, 0, 0)", "conduction_bottom_at": "Γ", "valence_spin_splitting_meV": 0, "valence_spin_splitting_coefficient_α_eV_Å": 0, "conduction_spin_splitting_meV": 0, "conduction_spin_splitting_coefficient_α_eV_Å": 0}, "ground_state": {"method": "r²SCAN", "program": "dft", "energy_above_hull_meV_per_atom": 0, "magnetic_order": "none"}, "notes_on_the_results": {"notes": ["Without the coupling, neither edge is a threefold level that lies clear of the other bands, so no split-off energy is given."]}, "run_times": {"this_property": ["r²SCAN+SOC single point with band energies (32 atoms, 24 k-points, with a search for the band edges over many further k-points): 44 s on 16 vCPUs (AMD EPYC)."]}}